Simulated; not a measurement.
{"formula": "C9H6OS", "space_group": "Pc", "property": "orbital make-up of the electronic states", "method": {"name": "r²SCAN+rVV10, with Löwdin's projections of the states", "program": "our DFT code", "known_error": "In our tests on 61 crystals, our DFT code and VASP agreed within 0.05 eV on a centre and 1 point on a share nine times in ten, but another choice of orbitals often changes a share by 10 to 60% of itself, and typically moves a centre by 0.1 eV, or by 0.3 for an early metal's d and 0.7 for a metal's p."}, "notes": ["Our DFT code projects the states on free atoms' orbitals, made orthogonal by Löwdin's method, and our own script averages over energy, so counts and shares are approximate.", "A shell's centre is the mean energy of the middle 80% of its filled states, over all its element's atoms, and its marks are the means around their 10% and 90% points. Its count includes its share of the bonds, so a formally empty shell has one too.", "What a shell has below the lowest energy that is counted, as in the 2s bands of N, O and F, is left out, so its count can be short.", "Energies are from the valence-band top, and states are counted down to −12 eV. A shell may have gaps between its marks, so its centre is a mean and needn't be a level. Weight in a distant band can pull a mark far out, and the centre too.", "The shares of the highest filled and the lowest empty state are means over any states that are degenerate with them. Those within 0.3 eV can differ, since a flatter band nearby can outweigh that state.", "The rest of the states lies in shells that aren't named, such as most elements' outer s, or in no orbital, as between the atoms.", "The remaining notes are on the crystal's structure and ground state.", "In a crystal of molecules, the gap in r²SCAN+rVV10 was typically 35 to 45% narrower than by G₀W₀ in our tests."], "values": {"filled_shells": {"C 2p": {"electrons_per_atom": 2.8, "centre_eV": -4.76, "lower_mark_eV": -9.4, "upper_mark_eV": -1.0}, "H 1s": {"electrons_per_atom": 0.7, "centre_eV": -5.61, "lower_mark_eV": -9.7, "upper_mark_eV": -2.9}, "O 2p": {"electrons_per_atom": 4.6, "centre_eV": -3.19, "lower_mark_eV": -6.5, "upper_mark_eV": -0.4}, "S 3p": {"electrons_per_atom": 3.9, "centre_eV": -3.0, "lower_mark_eV": -7.5, "upper_mark_eV": -0.2}}, "shares_within_0.3_eV_of_the_valence_band_top_percent": {"C 2p": 62, "S 3p": 24, "O 2p": 14, "the rest": 1}, "shares_within_0.3_eV_of_the_conduction_band_bottom_percent": {"C 2p": 77, "S 3p": 10, "O 2p": 10, "the rest": 3}, "shares_of_the_highest_filled_state_percent": {"C 2p": 82, "S 3p": 16, "O 2p": 1}, "shares_of_the_lowest_empty_state_percent": {"C 2p": 79, "S 3p": 10, "O 2p": 8, "the rest": 3}}, "structure": {"cell": {"a": 3.736, "b": 8.411, "c": 11.207, "beta": 94.91}, "sites": [["C", "2a", 0, 0.0178, 0], ["C", "2a", 0.1516, 0.0261, 0.1221], ["C", "2a", 0.2244, 0.301, 0.5269], ["C", "2a", 0.2637, 0.4576, 0.4891], ["C", "2a", 0.3121, 0.0954, 0.6858], ["C", "2a", 0.3527, 0.2544, 0.6436], ["C", "2a", 0.4318, 0.4317, 0.0662], ["C", "2a", 0.5218, 0.3695, 0.7203], ["C", "2a", 0.5596, 0.4757, 0.1823], ["H", "2a", 0.1298, 0.1421, 0.1633], ["H", "2a", 0.1628, 0.4923, 0.3993], ["H", "2a", 0.4199, 0.0729, 0.7774], ["H", "2a", 0.4682, 0.3115, 0.0348], ["H", "2a", 0.6234, 0.3322, 0.8095], ["H", "2a", 0.6904, 0.3881, 0.2423], ["O", "2a", 0.8565, 0.1286, 0.9431], ["S", "2a", 0.0204, 0.1678, 0.4238]], "relaxed_in": "r²SCAN+rVV10", "starting_structure": "a measured one from the Crystallography Open Database"}, "ground_state": {"method": "r²SCAN+rVV10", "program": "our DFT code", "energy_above_hull_meV_per_atom": 196, "magnetic_order": "none"}, "notes_on_the_results": {"notes": ["The remaining notes are on the crystal's structure and ground state.", "Its volume ends 6% smaller than in the measured structure from which it began. The calculation leaves out thermal and zero-point expansion."]}, "run_times": {"this_property": ["Our DFT code, r²SCAN+rVV10 single point with density of states (34 atoms, 63 k-points, 525-point k-mesh for the density of states): 59 s on 16 vCPUs (AMD EPYC)."]}}